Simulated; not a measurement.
{"formula": "Y7Zn3", "space_group": "Amm2", "property": "electric field gradients and quadrupole couplings", "method": {"name": "r²SCAN", "program": "dft", "known_error": "In our tests on 74 crystals, none a known magnet or with a U, 83 quadrupole couplings lay typically 10% from the measured ones, but small ones can be far off, and in four salts with nearly degenerate d orbitals Fe's Mössbauer splittings were mostly 1.6 to 3 times too large."}, "notes": ["The gradients are for atoms at rest. Vzz is the tensor's principal value of largest size. A coupling is the size of eQVzz/h, for the isotope's tabulated quadrupole moment Q (Stone, IAEA, INDC(NDS)-0833, 2021). A site's number counts its element's sites in the structure's order.", "The gradients are those of the magnetic state, whose order, uneven filling of the orbitals or slight distortion can give a site a gradient or an asymmetry that the structure's symmetry forbids. Where it makes a site's atoms differ, the largest is given. An NQR line leaves out the hyperfine field of that order, which would split it."], "caution": "The crystal's structure or ground state is in some doubt; see the notes after the results.", "values": {"sites": {"Y1": {"Vzz_1e21_V_per_m2": 9.02, "asymmetry": 0.29}, "Y2": {"Vzz_1e21_V_per_m2": -1.63, "asymmetry": 0.03}, "Y3": {"Vzz_1e21_V_per_m2": -3.3, "asymmetry": 0.66}, "Y4": {"Vzz_1e21_V_per_m2": 4.42, "asymmetry": 0.75}, "Y5": {"Vzz_1e21_V_per_m2": -1.48, "asymmetry": 0.74}, "Y6": {"Vzz_1e21_V_per_m2": 11.2, "asymmetry": 0.04}, "Y7": {"Vzz_1e21_V_per_m2": 6.45, "asymmetry": 0.13}, "Zn1": {"Vzz_1e21_V_per_m2": -0.91, "asymmetry": 0.26, "Vzz_axis": "along a", "isotope": "67Zn", "quadrupole_coupling_size_MHz": 2.69, "highest_NQR_line_MHz": 0.797}, "Zn2": {"Vzz_1e21_V_per_m2": -0.75, "asymmetry": 0.04, "Vzz_axis": "along a", "isotope": "67Zn", "quadrupole_coupling_size_MHz": 2.22, "highest_NQR_line_MHz": 0.665}, "Zn3": {"Vzz_1e21_V_per_m2": 4.43, "asymmetry": 0.04, "Vzz_axis": "along b", "isotope": "67Zn", "quadrupole_coupling_size_MHz": 13.1, "highest_NQR_line_MHz": 3.92}}}, "structure": {"cell": {"a": 5.228, "b": 3.652, "c": 27.975}, "sites": [["Y", "2a", 0, 0, 0], ["Y", "2a", 0, 0, 0.1715], ["Y", "2a", 0, 0, 0.3836], ["Y", "2a", 0, 0, 0.785], ["Y", "2b", 0.5, 0, 0.0811], ["Y", "2b", 0.5, 0, 0.2592], ["Y", "2b", 0.5, 0, 0.4615], ["Zn", "2a", 0, 0, 0.5842], ["Zn", "2b", 0.5, 0, 0.6725], ["Zn", "2b", 0.5, 0, 0.8544]], "relaxed_in": "r²SCAN", "starting_structure": "a calculated one from the Alexandria database"}, "ground_state": {"method": "r²SCAN", "program": "dft", "energy_above_hull_meV_per_atom": 117, "magnetic_order": "antiferromagnetic", "kind_of_order_is_decided_in_this_method": false}, "notes_on_the_results": {"notes": ["At Y1, Y2, Y3, Y4, Y5, Y6 and Y7, a coarser mesh of k-points may change the gradient by up to a quarter, or by 0.04 × 10²¹ V/m² where it is small.", "The remaining notes are on the crystal's structure and ground state.", "The magnetic order is undecided, since the lowest states are too close to rank with confidence. DFT often gives a metal weak moments that the real one lacks, so this one's may not be real."]}, "run_times": {"this_property": ["r²SCAN single point with electric field gradients, 2 runs (20 atoms, spin-polarised): 2.8 min (400 k-points) and 3.5 min (192 k-points) on 16 vCPUs."]}}